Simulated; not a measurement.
{"formula": "Sr10Mg5WMo4O30", "space_group": "P-1", "property": "electric field gradients and quadrupole couplings", "method": {"name": "r²SCAN", "program": "dft", "known_error": "In our tests on 74 crystals, 83 quadrupole couplings of various elements lay typically 10% from the measured ones, and within 25% four times in five, though small ones can be far off."}, "notes": ["The gradients are for atoms at rest. Vzz is the tensor's principal value of largest size. A coupling is the size of eQVzz/h, for the isotope's tabulated quadrupole moment Q (Stone, IAEA, INDC(NDS)-0833, 2021). A site's number counts its element's sites in the structure's order.", "Spin–orbit coupling is left out, which can move the gradients at and beside W. In our tests it moved some heavy elements' by next to nothing, and Bi's in Bi₂Se₃ by over half.", "We haven't compared a gradient at W with measurement, so the known error doesn't cover it.", "The remaining notes are on the crystal's structure and ground state.", "The gap in r²SCAN is typically 20 to 30% too narrow, by our tests."], "caution": "Some of these results are doubtful; see the notes after them.", "structure": {"cell": {"a": 5.561, "b": 5.596, "c": 23.002, "alpha": 89.49, "beta": 83.06, "gamma": 60.21}, "sites": [["Sr", "2i", 0.1001, 0.95, 0.8501], ["Sr", "2i", 0.1004, 0.4498, 0.3493], ["Sr", "2i", 0.3001, 0.35, 0.05], ["Sr", "2i", 0.2995, 0.8501, 0.5506], ["Sr", "2i", 0.5001, 0.7499, 0.2499], ["Mg", "1a", 0, 0, 0], ["Mg", "2i", 0.2, 0.4, 0.1998], ["Mg", "2i", 0.4004, 0.7999, 0.4002], ["W", "1g", 0, 0.5, 0.5], ["Mo", "2i", 0.1999, 0.9001, 0.7001], ["Mo", "2i", 0.4, 0.3, 0.9001], ["O", "2i", -0.0081, 0.7624, 0.2517], ["O", "2i", 0.0351, 0.2226, 0.2585], ["O", "2i", 0.0617, 0.9339, 0.3549], ["O", "2i", 0.139, 0.4662, 0.845], ["O", "2i", 0.1646, 0.1776, 0.9413], ["O", "2i", 0.2084, 0.6374, 0.9482], ["O", "2i", 0.1935, 0.1623, 0.4517], ["O", "2i", 0.2359, 0.6234, 0.4591], ["O", "2i", 0.2596, 0.3344, 0.5556], ["O", "2i", 0.3389, 0.8663, 0.0449], ["O", "2i", 0.3646, 0.5776, 0.1411], ["O", "2i", 0.4084, 0.0374, 0.1481], ["O", "2i", 0.3918, 0.5629, 0.6519], ["O", "2i", 0.4347, 0.0231, 0.659], ["O", "2i", 0.4613, 0.7339, 0.7552]], "relaxed_in": "r²SCAN", "starting_structure": "a calculated one from the Materials Project"}, "values": {"sites": {"Sr1": {"Vzz_1e21_V_per_m2": -3.37, "asymmetry": 0.01, "isotope": "87Sr", "quadrupole_coupling_size_MHz": 24.8, "highest_NQR_line_MHz": 4.14}, "Sr2": {"Vzz_1e21_V_per_m2": -3.39, "asymmetry": 0.02, "isotope": "87Sr", "quadrupole_coupling_size_MHz": 25.0, "highest_NQR_line_MHz": 4.17}, "Sr3": {"Vzz_1e21_V_per_m2": -3.38, "asymmetry": 0.01, "isotope": "87Sr", "quadrupole_coupling_size_MHz": 24.9, "highest_NQR_line_MHz": 4.15}, "Sr4": {"Vzz_1e21_V_per_m2": -3.47, "asymmetry": 0.02, "isotope": "87Sr", "quadrupole_coupling_size_MHz": 25.6, "highest_NQR_line_MHz": 4.26}, "Sr5": {"Vzz_1e21_V_per_m2": -3.36, "asymmetry": 0.0, "isotope": "87Sr", "quadrupole_coupling_size_MHz": 24.8, "highest_NQR_line_MHz": 4.13}, "Mg1": {"Vzz_1e21_V_per_m2": 0.088, "asymmetry": 0.07, "Vzz_axis": "towards a neighbouring O", "isotope": "25Mg", "quadrupole_coupling_size_MHz": 0.423, "highest_NQR_line_MHz": 0.127}, "Mg2": {"Vzz_1e21_V_per_m2": 0.086, "asymmetry": 0.1, "Vzz_axis": "towards a neighbouring O", "isotope": "25Mg", "quadrupole_coupling_size_MHz": 0.413, "highest_NQR_line_MHz": 0.124}, "Mg3": {"Vzz_1e21_V_per_m2": 0.092, "asymmetry": 0.12, "Vzz_axis": "towards a neighbouring O", "isotope": "25Mg", "quadrupole_coupling_size_MHz": 0.443, "highest_NQR_line_MHz": 0.133}, "W": {"Vzz_1e21_V_per_m2": 1.93, "asymmetry": 0.19}, "Mo1": {"Vzz_1e21_V_per_m2": 0.98, "asymmetry": 0.11, "isotope": "95Mo", "quadrupole_coupling_size_MHz": 0.522, "highest_NQR_line_MHz": 0.156}, "Mo2": {"Vzz_1e21_V_per_m2": 0.98, "asymmetry": 0.05, "isotope": "95Mo", "quadrupole_coupling_size_MHz": 0.523, "highest_NQR_line_MHz": 0.157}, "O1": {"Vzz_1e21_V_per_m2": 0.46, "asymmetry": 0.09, "isotope": "17O", "quadrupole_coupling_size_MHz": 0.285, "highest_NQR_line_MHz": 0.085}, "O2": {"Vzz_1e21_V_per_m2": 0.58, "asymmetry": 0.82, "isotope": "17O", "quadrupole_coupling_size_MHz": 0.356, "highest_NQR_line_MHz": 0.097}, "O3": {"Vzz_1e21_V_per_m2": 0.57, "asymmetry": 0.78, "isotope": "17O", "quadrupole_coupling_size_MHz": 0.354, "highest_NQR_line_MHz": 0.097}, "O4": {"Vzz_1e21_V_per_m2": 0.57, "asymmetry": 0.78, "isotope": "17O", "quadrupole_coupling_size_MHz": 0.35, "highest_NQR_line_MHz": 0.096}, "O5": {"Vzz_1e21_V_per_m2": 0.58, "asymmetry": 0.76, "isotope": "17O", "quadrupole_coupling_size_MHz": 0.356, "highest_NQR_line_MHz": 0.098}, "O6": {"Vzz_1e21_V_per_m2": 0.45, "asymmetry": 0.01, "isotope": "17O", "quadrupole_coupling_size_MHz": 0.279, "highest_NQR_line_MHz": 0.084}, "O7": {"Vzz_1e21_V_per_m2": 0.59, "asymmetry": 0.03, "isotope": "17O", "quadrupole_coupling_size_MHz": 0.365, "highest_NQR_line_MHz": 0.11}, "O8": {"Vzz_1e21_V_per_m2": 0.75, "asymmetry": 0.58, "isotope": "17O", "quadrupole_coupling_size_MHz": 0.465, "highest_NQR_line_MHz": 0.132}, "O9": {"Vzz_1e21_V_per_m2": 0.74, "asymmetry": 0.56, "isotope": "17O", "quadrupole_coupling_size_MHz": 0.461, "highest_NQR_line_MHz": 0.131}, "O10": {"Vzz_1e21_V_per_m2": 0.57, "asymmetry": 0.76, "isotope": "17O", "quadrupole_coupling_size_MHz": 0.352, "highest_NQR_line_MHz": 0.097}, "O11": {"Vzz_1e21_V_per_m2": 0.58, "asymmetry": 0.75, "isotope": "17O", "quadrupole_coupling_size_MHz": 0.356, "highest_NQR_line_MHz": 0.098}, "O12": {"Vzz_1e21_V_per_m2": 0.45, "asymmetry": 0.01, "isotope": "17O", "quadrupole_coupling_size_MHz": 0.279, "highest_NQR_line_MHz": 0.084}, "O13": {"Vzz_1e21_V_per_m2": 0.44, "asymmetry": 0.08, "isotope": "17O", "quadrupole_coupling_size_MHz": 0.274, "highest_NQR_line_MHz": 0.082}, "O14": {"Vzz_1e21_V_per_m2": 0.55, "asymmetry": 0.72, "isotope": "17O", "quadrupole_coupling_size_MHz": 0.342, "highest_NQR_line_MHz": 0.095}, "O15": {"Vzz_1e21_V_per_m2": 0.59, "asymmetry": 0.77, "isotope": "17O", "quadrupole_coupling_size_MHz": 0.362, "highest_NQR_line_MHz": 0.1}}}, "ground_state": {"method": "r²SCAN", "program": "dft", "energy_above_hull_meV_per_atom": 0, "magnetic_order": "none"}, "notes_on_the_results": {"notes": ["Where the asymmetry is near 1, Vzz's sign and axis say little."]}, "run_times": {"this_property": ["r²SCAN single point with electric field gradients (50 atoms, 70 k-points): 48 s on 16 vCPUs (AMD EPYC)."]}}